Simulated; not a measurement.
{"formula": "Zr2ON2", "space_group": "P1", "property": "electric field gradients and quadrupole couplings", "method": {"name": "r²SCAN", "program": "dft", "known_error": "In our tests on 74 crystals, 83 quadrupole couplings of various elements lay typically 10% from the measured ones, and within 25% four times in five, though small ones can be far off."}, "notes": ["The gradients are for atoms at rest. Vzz is the tensor's principal value of largest size. A coupling is the size of eQVzz/h, for the isotope's tabulated quadrupole moment Q (Stone, IAEA, INDC(NDS)-0833, 2021). A site's number counts its element's sites in the structure's order.", "The remaining notes are on the crystal's structure and ground state.", "The gap in r²SCAN is typically 20 to 30% too narrow, by our tests."], "caution": "Some of these results are doubtful; see the notes after them.", "values": {"sites": {"Zr1": {"Vzz_1e21_V_per_m2": -12.0, "asymmetry": 0.73, "isotope": "91Zr", "quadrupole_coupling_size_MHz": 51.0, "highest_NQR_line_MHz": 14.1}, "Zr2": {"Vzz_1e21_V_per_m2": -7.01, "asymmetry": 0.57, "isotope": "91Zr", "quadrupole_coupling_size_MHz": 29.8, "highest_NQR_line_MHz": 8.48}, "Zr3": {"Vzz_1e21_V_per_m2": -8.03, "asymmetry": 0.72, "isotope": "91Zr", "quadrupole_coupling_size_MHz": 34.2, "highest_NQR_line_MHz": 9.47}, "Zr4": {"Vzz_1e21_V_per_m2": -4.76, "asymmetry": 0.4, "isotope": "91Zr", "quadrupole_coupling_size_MHz": 20.3, "highest_NQR_line_MHz": 5.9}, "Zr5": {"Vzz_1e21_V_per_m2": 13.1, "asymmetry": 0.25, "isotope": "91Zr", "quadrupole_coupling_size_MHz": 55.9, "highest_NQR_line_MHz": 16.6}, "Zr6": {"Vzz_1e21_V_per_m2": 13.3, "asymmetry": 0.06, "isotope": "91Zr", "quadrupole_coupling_size_MHz": 56.4, "highest_NQR_line_MHz": 16.9}, "Zr7": {"Vzz_1e21_V_per_m2": 8.98, "asymmetry": 0.85, "isotope": "91Zr", "quadrupole_coupling_size_MHz": 38.2, "highest_NQR_line_MHz": 10.4}, "Zr8": {"Vzz_1e21_V_per_m2": -4.54, "asymmetry": 0.22, "isotope": "91Zr", "quadrupole_coupling_size_MHz": 19.3, "highest_NQR_line_MHz": 5.75}, "Zr9": {"Vzz_1e21_V_per_m2": -5.04, "asymmetry": 0.34, "isotope": "91Zr", "quadrupole_coupling_size_MHz": 21.4, "highest_NQR_line_MHz": 6.29}, "Zr10": {"Vzz_1e21_V_per_m2": -9.53, "asymmetry": 0.8, "isotope": "91Zr", "quadrupole_coupling_size_MHz": 40.5, "highest_NQR_line_MHz": 11.1}, "Zr11": {"Vzz_1e21_V_per_m2": -6.51, "asymmetry": 0.65, "isotope": "91Zr", "quadrupole_coupling_size_MHz": 27.7, "highest_NQR_line_MHz": 7.77}, "Zr12": {"Vzz_1e21_V_per_m2": -10.3, "asymmetry": 0.42, "isotope": "91Zr", "quadrupole_coupling_size_MHz": 43.9, "highest_NQR_line_MHz": 12.7}, "Zr13": {"Vzz_1e21_V_per_m2": 12.9, "asymmetry": 0.31, "isotope": "91Zr", "quadrupole_coupling_size_MHz": 55.0, "highest_NQR_line_MHz": 16.2}, "Zr14": {"Vzz_1e21_V_per_m2": 12.4, "asymmetry": 0.31, "isotope": "91Zr", "quadrupole_coupling_size_MHz": 52.6, "highest_NQR_line_MHz": 15.5}, "Zr15": {"Vzz_1e21_V_per_m2": -8.09, "asymmetry": 0.99, "isotope": "91Zr", "quadrupole_coupling_size_MHz": 34.4, "highest_NQR_line_MHz": 9.12}, "Zr16": {"Vzz_1e21_V_per_m2": -8.22, "asymmetry": 0.81, "isotope": "91Zr", "quadrupole_coupling_size_MHz": 35.0, "highest_NQR_line_MHz": 9.54}, "O1": {"Vzz_1e21_V_per_m2": 1.45, "asymmetry": 0.88, "isotope": "17O", "quadrupole_coupling_size_MHz": 0.898, "highest_NQR_line_MHz": 0.242}, "O2": {"Vzz_1e21_V_per_m2": 2.47, "asymmetry": 0.62, "isotope": "17O", "quadrupole_coupling_size_MHz": 1.53, "highest_NQR_line_MHz": 0.43}, "O3": {"Vzz_1e21_V_per_m2": 1.76, "asymmetry": 0.79, "isotope": "17O", "quadrupole_coupling_size_MHz": 1.09, "highest_NQR_line_MHz": 0.298}, "O4": {"Vzz_1e21_V_per_m2": 2.15, "asymmetry": 0.89, "isotope": "17O", "quadrupole_coupling_size_MHz": 1.33, "highest_NQR_line_MHz": 0.359}, "O5": {"Vzz_1e21_V_per_m2": 1.8, "asymmetry": 0.5, "isotope": "17O", "quadrupole_coupling_size_MHz": 1.11, "highest_NQR_line_MHz": 0.32}, "O6": {"Vzz_1e21_V_per_m2": 1.47, "asymmetry": 0.97, "isotope": "17O", "quadrupole_coupling_size_MHz": 0.909, "highest_NQR_line_MHz": 0.242}, "O7": {"Vzz_1e21_V_per_m2": -2.0, "asymmetry": 0.95, "isotope": "17O", "quadrupole_coupling_size_MHz": 1.24, "highest_NQR_line_MHz": 0.33}, "O8": {"Vzz_1e21_V_per_m2": 1.81, "asymmetry": 0.53, "isotope": "17O", "quadrupole_coupling_size_MHz": 1.12, "highest_NQR_line_MHz": 0.321}, "N1": {"Vzz_1e21_V_per_m2": 1.05, "asymmetry": 0.32, "Vzz_axis": "at 18° to its shortest bond (to Zr)", "isotope": "14N", "quadrupole_coupling_size_MHz": 0.521, "highest_NQR_line_MHz": 0.432}, "N2": {"Vzz_1e21_V_per_m2": -0.89, "asymmetry": 0.4, "Vzz_axis": "at 56° to its shortest bond (to Zr)", "isotope": "14N", "quadrupole_coupling_size_MHz": 0.439, "highest_NQR_line_MHz": 0.374}, "N3": {"Vzz_1e21_V_per_m2": 1.25, "asymmetry": 0.73, "Vzz_axis": "at 35° to its shortest bond (to Zr)", "isotope": "14N", "quadrupole_coupling_size_MHz": 0.619, "highest_NQR_line_MHz": 0.578}, "N4": {"Vzz_1e21_V_per_m2": 1.28, "asymmetry": 0.28, "Vzz_axis": "at 78° to its shortest bond (to Zr)", "isotope": "14N", "quadrupole_coupling_size_MHz": 0.635, "highest_NQR_line_MHz": 0.521}, "N5": {"Vzz_1e21_V_per_m2": 1.21, "asymmetry": 0.95, "Vzz_axis": "at 68° to its shortest bond (to Zr)", "isotope": "14N", "quadrupole_coupling_size_MHz": 0.6, "highest_NQR_line_MHz": 0.593}, "N6": {"Vzz_1e21_V_per_m2": -1.21, "asymmetry": 0.52, "Vzz_axis": "at 31° to its shortest bond (to Zr)", "isotope": "14N", "quadrupole_coupling_size_MHz": 0.596, "highest_NQR_line_MHz": 0.524}, "N7": {"Vzz_1e21_V_per_m2": 1.68, "asymmetry": 0.07, "Vzz_axis": "at 73° to its shortest bond (to Zr)", "isotope": "14N", "quadrupole_coupling_size_MHz": 0.831, "highest_NQR_line_MHz": 0.638}, "N8": {"Vzz_1e21_V_per_m2": 1.31, "asymmetry": 0.78, "Vzz_axis": "at 68° to its shortest bond (to Zr)", "isotope": "14N", "quadrupole_coupling_size_MHz": 0.648, "highest_NQR_line_MHz": 0.613}, "N9": {"Vzz_1e21_V_per_m2": -1.33, "asymmetry": 0.99, "isotope": "14N", "quadrupole_coupling_size_MHz": 0.658, "highest_NQR_line_MHz": 0.657}, "N10": {"Vzz_1e21_V_per_m2": 1.25, "asymmetry": 0.82, "Vzz_axis": "at 70° to its shortest bond (to Zr)", "isotope": "14N", "quadrupole_coupling_size_MHz": 0.616, "highest_NQR_line_MHz": 0.589}, "N11": {"Vzz_1e21_V_per_m2": -1.2, "asymmetry": 0.89, "Vzz_axis": "at 29° to its shortest bond (to Zr)", "isotope": "14N", "quadrupole_coupling_size_MHz": 0.593, "highest_NQR_line_MHz": 0.577}, "N12": {"Vzz_1e21_V_per_m2": 1.48, "asymmetry": 0.16, "Vzz_axis": "at 73° to its shortest bond (to Zr)", "isotope": "14N", "quadrupole_coupling_size_MHz": 0.731, "highest_NQR_line_MHz": 0.577}, "N13": {"Vzz_1e21_V_per_m2": 1.62, "asymmetry": 0.46, "Vzz_axis": "at 64° to its shortest bond (to Zr)", "isotope": "14N", "quadrupole_coupling_size_MHz": 0.803, "highest_NQR_line_MHz": 0.695}, "N14": {"Vzz_1e21_V_per_m2": -1.14, "asymmetry": 0.92, "Vzz_axis": "at 52° to its shortest bond (to Zr)", "isotope": "14N", "quadrupole_coupling_size_MHz": 0.564, "highest_NQR_line_MHz": 0.553}, "N15": {"Vzz_1e21_V_per_m2": -1.22, "asymmetry": 0.56, "Vzz_axis": "at 62° to its shortest bond (to Zr)", "isotope": "14N", "quadrupole_coupling_size_MHz": 0.603, "highest_NQR_line_MHz": 0.537}, "N16": {"Vzz_1e21_V_per_m2": 1.37, "asymmetry": 0.74, "Vzz_axis": "at 77° to its shortest bond (to Zr)", "isotope": "14N", "quadrupole_coupling_size_MHz": 0.676, "highest_NQR_line_MHz": 0.632}}}, "structure": {"cell": {"a": 8.762, "b": 8.789, "c": 8.796, "alpha": 109.47, "beta": 109.44, "gamma": 109.34}, "sites": [["Zr", "1a", 0, 0, 0], ["Zr", "1a", 0.0059, 0.4929, 0.5013], ["Zr", "1a", 0.0394, 0.7059, 0.2438], ["Zr", "1a", 0.226, 0.1845, 0.4616], ["Zr", "1a", 0.2567, 0.4712, 0.226], ["Zr", "1a", 0.2675, 0.9636, 0.7152], ["Zr", "1a", 0.2919, 0.7451, 0.9635], ["Zr", "1a", 0.4738, 0.2148, 0.1833], ["Zr", "1a", 0.4916, 0.9223, 0.4221], ["Zr", "1a", 0.5118, 0.4348, 0.9262], ["Zr", "1a", 0.5388, 0.7145, 0.7504], ["Zr", "1a", 0.7195, 0.6776, 0.4704], ["Zr", "1a", 0.7456, 0.9669, 0.2069], ["Zr", "1a", 0.7576, 0.4728, 0.7146], ["Zr", "1a", 0.7865, 0.2532, 0.9699], ["Zr", "1a", 0.9733, 0.2204, 0.6761], ["O", "1a", 0.0275, 0.2224, 0.9377], ["O", "1a", 0.2071, 0.9529, 0.9372], ["O", "1a", 0.2166, 0.2008, 0.7309], ["O", "1a", 0.4916, 0.4758, 0.1795], ["O", "1a", 0.7151, 0.1877, 0.6819], ["O", "1a", 0.7682, 0.9306, 0.4546], ["O", "1a", 0.9803, 0.9157, 0.1985], ["O", "1a", 0.9815, 0.7444, 0.4767], ["N", "1a", 0.0148, 0.4519, 0.247], ["N", "1a", 0.0268, 0.4912, 0.7603], ["N", "1a", 0.2406, 0.6891, 0.1691], ["N", "1a", 0.2624, 0.231, 0.2523], ["N", "1a", 0.2863, 0.7284, 0.7025], ["N", "1a", 0.3004, 0.9784, 0.4897], ["N", "1a", 0.4807, 0.4287, 0.6704], ["N", "1a", 0.4834, 0.7004, 0.4827], ["N", "1a", 0.5176, 0.6925, 0.9924], ["N", "1a", 0.5243, 0.1911, 0.9515], ["N", "1a", 0.5266, 0.0095, 0.2259], ["N", "1a", 0.7216, 0.4241, 0.4407], ["N", "1a", 0.7492, 0.0004, 0.9799], ["N", "1a", 0.7887, 0.5113, 0.986], ["N", "1a", 0.8067, 0.7387, 0.7491], ["N", "1a", 0.9956, 0.2323, 0.4437]], "relaxed_in": "r²SCAN", "starting_structure": "a calculated one from the Materials Project"}, "ground_state": {"method": "r²SCAN", "program": "dft", "energy_above_hull_meV_per_atom": 0, "magnetic_order": "none"}, "notes_on_the_results": {"notes": ["By Löwdin's projections, N12's p orbital along the axis of Vzz holds 1.41 electrons, and the two across it 1.44 each on average; N13's p orbital along the axis of Vzz holds 1.40 electrons, and the two across it 1.45 each on average; N7's p orbital along the axis of Vzz holds 1.41 electrons, and the two across it 1.44 each on average. These counts move charge from anions to cations, so they compare only between sites with like neighbours, and to about 0.03 electron. In our tests an imbalance of under 0.2 electron followed the gradient poorly.", "Where the asymmetry is near 1, Vzz's sign and axis say little."]}, "run_times": {"this_property": ["r²SCAN single point with electric field gradients (40 atoms, 96 k-points): 56 s on 16 vCPUs (AMD EPYC).", "r²SCAN single point (40 atoms, 96 k-points): 56 s on 16 vCPUs (AMD EPYC).", "Together these used 30 vCPU-minutes."]}}